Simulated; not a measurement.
{"formula": "Sr3Ir2H12", "space_group": "P-3m1", "property": "Mössbauer parameters", "of": {"nucleus": "193Ir"}, "method": {"name": "r²SCAN", "program": "dft", "known_error": "These runs use's own PAW data, which differ from the ground state's."}, "notes": ["Spin–orbit coupling is left out, which can move the gradients at and beside Ir. In our tests it moved some heavy elements' by next to nothing, and Bi's in Bi₂Se₃ by over half.", "The remaining notes are on the crystal's structure and ground state.", "The gap in r²SCAN is typically 20 to 30% too narrow, by our tests.", "With spin–orbit coupling a gap in r²SCAN is usually too narrow, so it needn't be nearer the real one than the gap without."], "values": {"sites": {"Ir": {"isomer_shift_mm_per_s": 0.49, "quadrupole_splitting_mm_per_s": 0.01, "Vzz_1e21_V_per_m2": 0.058, "asymmetry": 0, "Vzz_axis": "along c"}}}, "structure": {"cell": {"a": 5.191, "c": 8.509}, "sites": [["Sr", "1a", 0, 0, 0], ["Sr", "2d", "1/3", "2/3", 0.3609], ["Ir", "2d", "1/3", "2/3", 0.7528], ["H", "6i", 0.1798, 0.8202, 0.641], ["H", "6i", 0.4809, 0.5191, 0.87]], "relaxed_in": "r²SCAN", "starting_structure": "a guess, made by putting other elements into another crystal's structure, and relaxing or resizing it with learned potentials"}, "ground_state": {"method": "r²SCAN", "program": "dft", "energy_above_hull_meV_per_atom": 0, "magnetic_order": "none"}, "notes_on_the_results": {"notes": ["The parameters are for atoms at rest. Velocities are for the γ ray of 73 keV. The splitting has the sign of eQVzz, for the ground level's tabulated quadrupole moment Q of +751 mb (Stone, IAEA, INDC(NDS)-0833, 2021).", "By Löwdin's projections in the DFT code, Ir's d orbitals hold 7.99 electrons, and dxy + dx²−y² − (dxz + dyz)/2 − dz² is 0.00, with z along the axis of Vzz. These counts move charge from anions to cations, so they compare only between sites with like neighbours, and to about 0.03 electron. A positive imbalance makes Vzz more positive, but uneven p orbitals, which aren't counted, often outweigh it.", "The isomer shift is against Ir metal, from the density at the nucleus by a straight line that is fitted to the measured shifts of 7 sites. So few sites make the known error itself unsure, and five of them are complex ions, which we calculated in salts of our own choice."]}, "run_times": {"this_property": ["r²SCAN single point with electric field gradients (17 atoms, 243 k-points): 13 s on 4 vCPUs (Intel Xeon).", "r²SCAN single point (17 atoms, 243 k-points): 10 s on 4 vCPUs (AMD EPYC).", "Together these used 92 vCPU-seconds."]}}